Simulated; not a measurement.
{"material": "amorphous Zr₀.₆La₀.₄O₁.₈ on Ga₂AsSb", "family": "amorphous insulators on silicon, germanium and other cubic channels", "design": {"channel": "Ga2AsSb", "host": "Zr", "guest": "La", "share": 0.4, "nitrogen": 0}, "what": "one cell of amorphous Zr₀.₆La₀.₄O₁.₈", "formula": "La14Zr21O63", "method": "Quenched from the melt with the learned potential PET-MAD, which also gave the vibrations, and relaxed with its cell in r²SCAN (our DFT code). The gap with vibrations is from one snapshot, so its difference from the gap at rest is noisy. A gap is at Γ. It passes over one filled level for every 20 anions, and up to as many empty ones that are spread over fewer than ten atoms. The optical permittivity is from r²SCAN in VASP.", "check_against_measurements": {"summary": "This method failed its check, against internal photoemission from one group on 12 channels and photoemission from seven groups on silicon. Between channels, a change in the insulator's conduction edge over the channel's valence edge was 0.68 eV off (root mean square), where 0.5 was allowed and predicting no change gives 0.70. A change of insulator was 0.69 eV off for electrons, against 0.64, and 0.87 for holes, against 0.92. Without silica, both were about twice as far off as predicting no change. Against internal photoemission, the conduction edges of insulators other than silica lay 0.5 eV too low on silicon, on average, and 0.5 eV too high on germanium. Barriers for holes were 0.7 eV too high on average, and Al₂O₃'s and HfO₂'s on silicon 0.9 to 2.3 eV too high. Nine of the alloy channels weren't compared, SiGe among them. The channel's gap, which the barrier for electrons subtracts, is unchecked, as are the density, the permittivity and the bonds.", "properties": {}}, "caveats": ["By our own rule, a cell is partly crystallised if its cations' strongest Bragg peak is over half a perfect crystal's. Glassy ones have 0.15 to 0.4 of it, and some lie between.", "The hybrid's gaps of these glasses can miss those of real films by about 2 eV either way. Silica's is 9.9 eV against a measured 8.9 (Afanas'ev and Stesmans, 2000)."], "quench_ps": 13.8, "partly_crystallised": false, "density_g_cm3": 5.628, "optical_permittivity_zz": 4.302, "gap_ev": {"r2scan": 4.243, "hse06": 5.316, "dielectric_dependent_pbe0": 5.914, "dielectric_dependent_pbe0_with_vibrations": 5.907}, "cations": {"La": {"anions_around": 7.286, "median_bond_angstrom": 2.514}, "Zr": {"anions_around": 6.048, "median_bond_angstrom": 2.105}}, "largest_force_left_ev_angstrom": 0.058, "structure_from_learned_potential": {"lattice_angstrom": [[11.303, 0.0, 0.0], [0.0, 11.303, 0.0], [0.0, 0.0, 11.303]], "sites_fractional": [["La", 0.3181, 0.8298, 0.3038], ["La", 0.9509, 0.8504, 0.4739], ["La", 0.649, 0.3603, 0.9546], ["Zr", 0.9078, 0.5199, 0.5669], ["Zr", 0.0561, 0.6301, 0.2706], ["O", 0.7696, 0.1447, 0.5803], ["O", 0.2918, 0.1851, 0.5825], ["La", 0.9596, 0.9489, 0.1526], ["O", 0.2377, 0.392, 0.7735], ["O", 0.9818, 0.4727, 0.9455], ["O", 0.0367, 0.0384, 0.5193], ["O", 0.6285, 0.5502, 0.8191], ["O", 0.4022, 0.3873, 0.1886], ["La", 0.1881, 0.0142, 0.6787], ["O", 0.6596, 0.0748, 0.8246], ["O", 0.3134, 0.4988, 0.9831], ["O", 0.2177, 0.5557, 0.3272], ["O", 0.0513, 0.2243, 0.6897], ["Zr", 0.2864, 0.522, 0.1579], ["O", 0.55, 0.7674, 0.3414], ["Zr", 0.4621, 0.1269, 0.1785], ["O", 0.7901, 0.4946, 0.4212], ["La", 0.2692, 0.3007, 0.957], ["O", 0.0614, 0.8027, 0.6502], ["Zr", 0.7511, 0.4541, 0.2443], ["O", 0.4835, 0.3035, 0.8335], ["Zr", 0.9868, 0.3392, 0.0917], ["Zr", 0.1928, 0.331, 0.6135], ["O", 0.4878, 0.0557, 0.6706], ["O", 0.4458, 0.9609, 0.9265], ["O", 0.5678, 0.6908, 0.5997], ["O", 0.2927, 0.1191, 0.8441], ["O", 0.3959, 0.6652, 0.1804], ["O", 0.7916, 0.3167, 0.1243], ["O", 0.8576, 0.3524, 0.6073], ["Zr", 0.4168, 0.7825, 0.8658], ["Zr", 0.6835, 0.0141, 0.6603], ["O", 0.1243, 0.7775, 0.3669], ["O", 0.5451, 0.1686, 0.0248], ["O", 0.1317, 0.6136, 0.109], ["Zr", 0.6849, 0.7016, 0.7548], ["O", 0.803, 0.6424, 0.6319], ["O", 0.5471, 0.7403, 0.9871], ["O", 0.3617, 0.7265, 0.4874], ["Zr", 0.6716, 0.9035, 0.3324], ["La", 0.243, 0.9798, 0.004], ["Zr", 0.9571, 0.8462, 0.7888], ["Zr", 0.4348, 0.1119, 0.5021], ["O", 0.312, 0.4488, 0.5447], ["O", 0.8425, 0.9872, 0.3229], ["La", 0.1745, 0.6009, 0.8799], ["O", 0.3322, 0.8675, 0.7131], ["O", 0.6531, 0.3151, 0.3133], ["O", 0.0867, 0.2948, 0.4641], ["O", 0.5476, 0.2469, 0.5214], ["O", 0.3574, 0.6392, 0.7663], ["Zr", 0.5709, 0.6829, 0.161], ["Zr", 0.9687, 0.3463, 0.8077], ["O", 0.7969, 0.0543, 0.0898], ["O", 0.1515, 0.3595, 0.1499], ["O", 0.4265, 0.9587, 0.1749], ["O", 0.9779, 0.1823, 0.1907], ["O", 0.7671, 0.7714, 0.4207], ["O", 0.9271, 0.4958, 0.2008], ["La", 0.1699, 0.1845, 0.278], ["Zr", 0.4534, 0.8424, 0.5874], ["Zr", 0.6534, 0.6351, 0.4558], ["O", 0.6234, 0.0745, 0.2708], ["O", 0.692, 0.5472, 0.0963], ["O", 0.1534, 0.9843, 0.2], ["O", 0.6002, 0.5521, 0.3007], ["O", 0.5897, 0.9571, 0.5009], ["O", 0.0137, 0.7249, 0.9002], ["O", 0.5736, 0.845, 0.7522], ["O", 0.2696, 0.7828, 0.9555], ["O", 0.5974, 0.4663, 0.5329], ["O", 0.0444, 0.4834, 0.6804], ["Zr", 0.7093, 0.3145, 0.4961], ["La", 0.4594, 0.4751, 0.7078], ["La", 0.8815, 0.6401, 0.0261], ["Zr", 0.9537, 0.1922, 0.533], ["O", 0.8493, 0.2432, 0.3886], ["O", 0.3861, 0.1842, 0.3407], ["O", 0.3463, 0.957, 0.4798], ["O", 0.7904, 0.7856, 0.8809], ["O", 0.0507, 0.2572, 0.9434], ["O", 0.0604, 0.9708, 0.8498], ["La", 0.4502, 0.3996, 0.3795], ["La", 0.6519, 0.9386, 0.9902], ["O", 0.0045, 0.6072, 0.4524], ["La", 0.1992, 0.6367, 0.5373], ["O", 0.8059, 0.3232, 0.849], ["Zr", 0.7817, 0.1632, 0.2347], ["Zr", 0.4762, 0.1204, 0.8381], ["O", 0.6886, 0.8234, 0.1662], ["O", 0.8214, 0.9004, 0.6665], ["O", 0.2979, 0.1563, 0.1081], ["O", 0.9422, 0.7493, 0.1928]]}, "structure_after_r2scan": {"lattice_angstrom": [[11.347, 0.002, -0.042], [0.002, 11.3, -0.217], [-0.042, -0.217, 11.205]], "sites_fractional": [["La", 0.3278, 0.8247, 0.3033], ["La", 0.9594, 0.8518, 0.4636], ["La", 0.6473, 0.3512, 0.9544], ["Zr", 0.9107, 0.5312, 0.5734], ["Zr", 0.0649, 0.6257, 0.2783], ["O", 0.7653, 0.1579, 0.5803], ["O", 0.2738, 0.1833, 0.5876], ["La", 0.9601, 0.95, 0.1396], ["O", 0.2431, 0.3854, 0.7732], ["O", 0.96, 0.4707, 0.9465], ["O", 0.0356, 0.042, 0.5127], ["O", 0.6234, 0.5362, 0.812], ["O", 0.3993, 0.387, 0.179], ["La", 0.1701, 0.0162, 0.6901], ["O", 0.6545, 0.0753, 0.8288], ["O", 0.3136, 0.4975, 0.9759], ["O", 0.2316, 0.5596, 0.3254], ["O", 0.0415, 0.2251, 0.6872], ["Zr", 0.2909, 0.525, 0.1519], ["O", 0.5571, 0.7691, 0.3286], ["Zr", 0.4604, 0.1269, 0.183], ["O", 0.7865, 0.5044, 0.4275], ["La", 0.2682, 0.2954, 0.9592], ["O", 0.0662, 0.8071, 0.6501], ["Zr", 0.7503, 0.452, 0.247], ["O", 0.4768, 0.2929, 0.8381], ["Zr", 0.9834, 0.3388, 0.0908], ["Zr", 0.1795, 0.3409, 0.6126], ["O", 0.4926, 0.0536, 0.6631], ["O", 0.4411, 0.9555, 0.9254], ["O", 0.5868, 0.7009, 0.6013], ["O", 0.2882, 0.1102, 0.8469], ["O", 0.401, 0.6662, 0.1695], ["O", 0.7885, 0.3133, 0.1261], ["O", 0.853, 0.3662, 0.6119], ["Zr", 0.4111, 0.7786, 0.8547], ["Zr", 0.6948, 0.0224, 0.6604], ["O", 0.1402, 0.775, 0.3804], ["O", 0.5403, 0.1648, 0.0289], ["O", 0.13, 0.6074, 0.1093], ["Zr", 0.6793, 0.6942, 0.767], ["O", 0.8317, 0.6545, 0.674], ["O", 0.5474, 0.73, 0.9716], ["O", 0.3831, 0.7267, 0.4845], ["Zr", 0.6816, 0.9021, 0.3313], ["La", 0.2464, 0.9739, 0.0105], ["Zr", 0.9517, 0.8356, 0.788], ["Zr", 0.4202, 0.129, 0.5114], ["O", 0.3034, 0.4465, 0.543], ["O", 0.8454, 0.9907, 0.3195], ["La", 0.1689, 0.5934, 0.878], ["O", 0.3324, 0.8669, 0.7015], ["O", 0.6458, 0.3172, 0.3154], ["O", 0.0771, 0.2937, 0.4598], ["O", 0.5385, 0.2608, 0.536], ["O", 0.3479, 0.6338, 0.7526], ["Zr", 0.5765, 0.6786, 0.1483], ["Zr", 0.9538, 0.3446, 0.8057], ["O", 0.7946, 0.052, 0.0864], ["O", 0.1469, 0.3594, 0.1498], ["O", 0.4194, 0.9597, 0.1706], ["O", 0.9742, 0.183, 0.1871], ["O", 0.7737, 0.7644, 0.4171], ["O", 0.9258, 0.4975, 0.2068], ["La", 0.1652, 0.1865, 0.2783], ["Zr", 0.4692, 0.8531, 0.5869], ["Zr", 0.6475, 0.6414, 0.4462], ["O", 0.6237, 0.0682, 0.2689], ["O", 0.697, 0.5415, 0.0918], ["O", 0.1473, 0.9863, 0.2019], ["O", 0.5969, 0.5501, 0.2901], ["O", 0.6201, 0.9426, 0.506], ["O", 0.0102, 0.7198, 0.9044], ["O", 0.5733, 0.8454, 0.7607], ["O", 0.2682, 0.7765, 0.9492], ["O", 0.589, 0.4766, 0.5261], ["O", 0.0499, 0.4806, 0.6812], ["Zr", 0.702, 0.3241, 0.499], ["La", 0.4511, 0.458, 0.7098], ["La", 0.8834, 0.6459, 0.0393], ["Zr", 0.9468, 0.1928, 0.5285], ["O", 0.8421, 0.2515, 0.388], ["O", 0.3842, 0.1948, 0.3446], ["O", 0.3774, 0.9613, 0.4639], ["O", 0.7884, 0.7903, 0.888], ["O", 0.0481, 0.2628, 0.9377], ["O", 0.0521, 0.9626, 0.8601], ["La", 0.4437, 0.4081, 0.3763], ["La", 0.6489, 0.9355, 0.9872], ["O", 0.0146, 0.6056, 0.4588], ["La", 0.2152, 0.6559, 0.55], ["O", 0.7984, 0.2994, 0.8459], ["Zr", 0.7794, 0.1613, 0.2341], ["Zr", 0.4733, 0.1111, 0.8383], ["O", 0.6997, 0.8129, 0.1567], ["O", 0.836, 0.9197, 0.6688], ["O", 0.2964, 0.1556, 0.1114], ["O", 0.9577, 0.7555, 0.2135]]}, "run_times": ["r²SCAN and HSE06 on the channel's crystal in our DFT code (8 atoms): 91 s on 16 vCPUs (AMD EPYC).", "melt, quench and vibrations of the glass with PET-MAD, 6 runs (98 atoms): 708 to 824 s each on 4 vCPUs (Intel Xeon).", "r²SCAN relaxation of the glass in our DFT code, 6 runs (98 atoms): 171 to 575 s each on 16 vCPUs (AMD EPYC, Intel Xeon).", "levels of the glass in our DFT code, once with HSE06 and twice with dielectric-dependent PBE0, 6 runs (98 atoms): 228 to 655 s each on 16 vCPUs (AMD EPYC, Intel Xeon).", "melt and quench of the insulator on the channel with PET-MAD, 10 runs (240 atoms): 626 to 1,362 s each on 16 vCPUs (AMD EPYC, Intel Xeon).", "r²SCAN relaxation of the stack in our DFT code, 10 runs (240 atoms): 309 to 673 s each on 16 vCPUs (AMD EPYC, Intel Xeon)."]}